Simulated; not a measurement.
{"formula": "Sr3CaZn2", "space_group": "P4/mmm", "property": "relaxed structure and formation energy", "method": {"name": "r²SCAN", "program": "dft", "known_error": "On alloys and other crystals with few anions or none in our tests, it missed measured formation enthalpies by 0.05 eV per atom and volumes by 1.5% on average. Its competing phases and elements may have used any of our builds. Put on one zero, their energies agreed within 0.13 meV per atom in nine of ten, but about one magnetic run in fifty ended in another state."}, "notes": ["A learned potential took the relaxation's first steps, and DFT finished it. No distortion of lower symmetry was looked for, except any that an order of spins or orbitals brings, so the crystal may be unstable against one.", "The hull is built from a list of measured and predicted phases of these elements, in the same method. Most of those were relaxed by a learned potential and then loosely by DFT, which in a few left the potential's cell as it was.", "The states at the Fermi level are averaged over about 0.1 eV.", "A label such as Sr1 counts that element's sites, in the structure's order.", "The formation energy is relative to fcc Sr (ferromagnetic in r²SCAN, unlike the real metal; the moments lower that metal by about 8 meV per Sr atom), fcc Ca and hcp Zn."], "structure": {"cell": {"a": 3.935, "c": 13.811}, "sites": [["Sr", "1a", 0, 0, 0], ["Sr", "2g", 0, 0, 0.275], ["Ca", "1d", 0.5, 0.5, 0.5], ["Zn", "2h", 0.5, 0.5, 0.143]], "relaxed_in": "r²SCAN", "before_relaxation": {"source": "a calculated one from the Alexandria database", "space_group": "P4/mmm", "cell": {"a": 3.943, "c": 13.752}, "sites": [["Sr", "1a", 0, 0, 0], ["Sr", "2g", 0, 0, 0.2795], ["Ca", "1d", 0.5, 0.5, 0.5], ["Zn", "2h", 0.5, 0.5, 0.145]]}}, "values": {"formation_energy_eV_per_atom": -0.114, "energy_above_hull_meV_per_atom": 45, "cohesive_energy_eV_per_atom": 1.85, "band_gap_eV": 0.0, "states_at_fermi_level_per_eV_per_atom": 0.84, "unenhanced_sommerfeld_coefficient_mJ_per_K2_per_mol_of_atoms": 1.99, "density_g_per_cm3": 3.37, "volume_Å3_per_atom": 35.65, "magnetic_order": "none", "dimensions_of_bonding": 3, "is_polar": false, "nearest_neighbours_Å": {"Sr–Zn": 3.33, "Ca–Ca": 3.94}, "neighbours": {"Sr1": "8 Zn at 3.41 Å and 6 Sr (2 at 3.80 and 4 at 3.94 Å)", "Sr2": "4 Zn at 3.33 Å, 5 Sr (1 at 3.80 and 4 at 3.94 Å) and 4 Ca at 4.17 Å", "Ca": "4 Ca at 3.94 Å and 8 Sr at 4.17 Å [cuboctahedron]", "Zn": "8 Sr (4 at 3.33 and 4 at 3.41 Å) [cube]"}, "shortest_distances_of_other_pairs_Å": {"Zn–Zn": 3.94}, "lowest_mixture_of_other_formulas": [{"formula": "CaZn2", "space_group": "Imma", "share_of_atoms": 0.5, "formation_energy_eV_per_atom": -0.318, "structure_is_from": "the Materials Project"}, {"formula": "Sr", "share_of_atoms": 0.5}], "energy_above_that_mixture_meV_per_atom": 45}, "notes_on_the_results": {"notes": ["Another structure of this formula, one from OQMD in space group P4mm, lies 15 meV per atom below the crystal. That structure has a formation energy of −0.129 eV per atom and 35.6 Å³ per atom, and is listed with 6 atoms in its primitive cell. On its own mesh of k-points, that structure's gap is zero in r²SCAN.", "No lower state came from starting with parallel spins. The first, coarse run had moments, which died in the relaxation."]}, "run_times": {"relaxation_and_ground_state": ["The learned potential PET-MAD, first guess at the structure, which DFT may not use (6 atoms): 9 s on 4 vCPUs (AMD EPYC).", "r²SCAN single point, 4 runs (6 atoms): from 10 s (243 k-points, light settings) to 22 s (243 k-points, spin-polarised, light settings) on 4 vCPUs (Intel Xeon), summing to 73 s.", "r²SCAN relaxation, 3 runs (6 atoms): from 11 s (400 k-points, 3 steps) to 39 s (196 k-points, spin-polarised, 5 steps) on 16 vCPUs (Intel Xeon), summing to 68 s.", "r²SCAN single point with band energies (6 atoms, 196 k-points, bands at 123 k-points): 20 s on 4 vCPUs (Intel Xeon).", "Together these used 25 vCPU-minutes."]}}